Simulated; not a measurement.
{"material": "amorphous Hf₀.₈La₀.₂O₁.₉ on In₂AsP", "family": "amorphous insulators on silicon, germanium and other cubic channels", "design": {"channel": "In2AsP", "host": "Hf", "guest": "La", "share": 0.2, "nitrogen": 0}, "what": "one periodic stack of amorphous Hf₀.₈La₀.₂O₁.₉ and In₂AsP(001), with two interfaces", "formula": "Hf40In48La10As20O107P20", "method": "A stack is periodic, with two abrupt interfaces on In₂AsP(001), and has no native oxide, interlayer, hydrogen or fixed charge. Both of the channel's faces end in In. The insulator has just enough extra anions to take the electrons of the faces' cut bonds. The channel is an unstrained, ordered cell of eight atoms, and not a random alloy. The insulator was melted and quenched between the faces by the learned potential PET-MAD, with every mass set to 25 u, under restraints that keep the channel whole, its back bonds free of anions, the anions apart and the film unpolarised. Then r²SCAN relaxed it for up to about eight steps at one k-point, with the channel's inner planes held, and lined up the two sides by the potentials at their atoms. The insulator's edges are medians over 6 cells of the glass alone, which PET-MAD quenched and r²SCAN relaxed. They are from PBE0 with 1/ε∞ of exact exchange, in one snapshot of PET-MAD's zero-point and 300 K vibrations. The channel's edges are HSE06's at r²SCAN's lattice, with the valence edge raised as spin–orbit coupling raises r²SCAN's. The code is our DFT code, but for the channel's lattice and spin–orbit shift and the glass's ε∞, which are VASP's.", "check_against_measurements": {"summary": "This method failed its check, against internal photoemission from one group on 12 channels and photoemission from seven groups on silicon. Between channels, a change in the insulator's conduction edge over the channel's valence edge was 0.68 eV off (root mean square), where 0.5 was allowed and predicting no change gives 0.70. A change of insulator was 0.69 eV off for electrons, against 0.64, and 0.87 for holes, against 0.92. Without silica, both were about twice as far off as predicting no change. Against internal photoemission, the conduction edges of insulators other than silica lay 0.5 eV too low on silicon, on average, and 0.5 eV too high on germanium. Barriers for holes were 0.7 eV too high on average, and Al₂O₃'s and HfO₂'s on silicon 0.9 to 2.3 eV too high. Nine of the alloy channels weren't compared, SiGe among them. The channel's gap, which the barrier for electrons subtracts, is unchecked, as are the density, the permittivity and the bonds.", "properties": {}}, "caveats": ["The potential feels no long-range field, and it sets where the ions near the interface end up, and so the interface's dipole. Melting eight pairs again in r²SCAN moved their mean barriers by up to 0.7 eV, and the standard errors leave that out.", "A stack has a gap if r²SCAN gives it over 0.3 eV at its one k-point. The others are averaged in, and the mean is unsound if they are the majority.", "By our own rule, a cell is partly crystallised if its cations' strongest Bragg peak is over half a perfect crystal's. Glassy ones have 0.15 to 0.4 of it, and some lie between.", "The hybrid's gaps of these glasses can miss those of real films by about 2 eV either way. Silica's is 9.9 eV against a measured 8.9 (Afanas'ev and Stesmans, 2000)."], "this_stack": {"electron_barrier_ev": 3.135, "hole_barrier_ev": 2.339, "r2scan_gap_at_one_k_point_ev": 1.568}, "mean_of_all_stacks": {"electron_barrier_ev": 3.024, "hole_barrier_ev": 2.449, "percent_with_a_gap": 100.0}, "partly_crystallised": false, "strongest_bragg_peak_of_the_cations": 0.212, "mean_atom_of_the_channel_faces": {"bonds_to_insulator_anions": 2.25, "bonds_to_insulator_cations": 0.062, "bonds_along_the_face": 0.0, "share_with_under_four_bonds": 0.0}, "largest_force_left_ev_angstrom": 0.08, "quench_ps": 13.8, "structure_from_learned_potential": {"lattice_angstrom": [[12.012, 0.0, 0.0], [0.0, 12.012, 0.0], [0.0, 0.0, 32.203]], "sites_fractional": [["In", 0.9878, 0.9914, 0.4614], ["In", 0.2711, 0.2909, 0.471], ["In", 0.0182, 0.5218, 0.4773], ["In", 0.2421, 0.7795, 0.4673], ["In", 0.504, 0.9884, 0.4589], ["In", 0.7269, 0.2052, 0.4689], ["In", 0.4862, 0.4994, 0.4716], ["In", 0.7734, 0.7722, 0.4569], ["P", 0.1257, 0.3885, 0.4256], ["As", 0.375, 0.1379, 0.4234], ["P", 0.1228, 0.8824, 0.4156], ["As", 0.3711, 0.6351, 0.4243], ["P", 0.6252, 0.3727, 0.4285], ["As", 0.8783, 0.1359, 0.4178], ["P", 0.6269, 0.8715, 0.4131], ["As", 0.8844, 0.619, 0.4205], ["In", 0.0135, 0.2625, 0.374], ["In", 0.2505, 0.0087, 0.3735], ["In", 0.0055, 0.7488, 0.3721], ["In", 0.248, 0.5055, 0.3751], ["In", 0.5067, 0.2537, 0.3745], ["In", 0.7493, 0.004, 0.3714], ["In", 0.5002, 0.745, 0.3722], ["In", 0.7442, 0.498, 0.3757], ["P", 0.125, 0.125, 0.3264], ["As", 0.375, 0.375, 0.3264], ["P", 0.125, 0.625, 0.3264], ["As", 0.375, 0.875, 0.3264], ["P", 0.625, 0.125, 0.3264], ["As", 0.875, 0.375, 0.3264], ["P", 0.625, 0.625, 0.3264], ["As", 0.875, 0.875, 0.3264], ["In", 0.004, 0.0, 0.2797], ["In", 0.246, 0.25, 0.2797], ["In", 0.004, 0.5, 0.2797], ["In", 0.246, 0.75, 0.2797], ["In", 0.504, 0.0, 0.2797], ["In", 0.746, 0.25, 0.2797], ["In", 0.504, 0.5, 0.2797], ["In", 0.746, 0.75, 0.2797], ["P", 0.125, 0.375, 0.2331], ["As", 0.375, 0.125, 0.2331], ["P", 0.125, 0.875, 0.2331], ["As", 0.375, 0.625, 0.2331], ["P", 0.625, 0.375, 0.2331], ["As", 0.875, 0.125, 0.2331], ["P", 0.625, 0.875, 0.2331], ["As", 0.875, 0.625, 0.2331], ["In", 0.004, 0.25, 0.1865], ["In", 0.246, 0.0, 0.1865], ["In", 0.004, 0.75, 0.1865], ["In", 0.246, 0.5, 0.1865], ["In", 0.504, 0.25, 0.1865], ["In", 0.746, 0.0, 0.1865], ["In", 0.504, 0.75, 0.1865], ["In", 0.746, 0.5, 0.1865], ["P", 0.125, 0.125, 0.1399], ["As", 0.375, 0.375, 0.1399], ["P", 0.125, 0.625, 0.1399], ["As", 0.375, 0.875, 0.1399], ["P", 0.625, 0.125, 0.1399], ["As", 0.875, 0.375, 0.1399], ["P", 0.625, 0.625, 0.1399], ["As", 0.875, 0.875, 0.1399], ["In", 0.0043, 0.0071, 0.0914], ["In", 0.2462, 0.2436, 0.0915], ["In", 0.0101, 0.4964, 0.0931], ["In", 0.2501, 0.7457, 0.0918], ["In", 0.5001, 0.0009, 0.0934], ["In", 0.7541, 0.2439, 0.0958], ["In", 0.5027, 0.5019, 0.0949], ["In", 0.7463, 0.7493, 0.0948], ["P", 0.1299, 0.3721, 0.0434], ["As", 0.3622, 0.1045, 0.043], ["P", 0.1321, 0.8793, 0.0456], ["As", 0.3819, 0.6187, 0.0432], ["P", 0.623, 0.3644, 0.0535], ["As", 0.8891, 0.1497, 0.0436], ["P", 0.6287, 0.8779, 0.0487], ["As", 0.8651, 0.6145, 0.0491], ["In", 0.9732, 0.3145, 0.9893], ["In", 0.2495, 0.9715, 0.9863], ["In", 0.9809, 0.7691, 0.0128], ["In", 0.2892, 0.4549, 0.9993], ["In", 0.5099, 0.2313, 0.0095], ["In", 0.7497, 0.0158, 0.0089], ["In", 0.5026, 0.7648, 0.0022], ["In", 0.719, 0.4908, 0.0038], ["La", 0.3325, 0.1389, 0.8763], ["O", 0.5245, 0.5528, 0.7426], ["O", 0.078, 0.9896, 0.5144], ["Hf", 0.657, 0.4108, 0.6308], ["O", 0.9311, 0.3021, 0.5845], ["O", 0.4413, 0.4918, 0.8293], ["O", 0.0152, 0.3723, 0.7077], ["Hf", 0.4437, 0.474, 0.6933], ["O", 0.6795, 0.722, 0.7162], ["O", 0.8555, 0.4655, 0.8214], ["O", 0.0257, 0.46, 0.6305], ["La", 0.0397, 0.2484, 0.6469], ["O", 0.3041, 0.9163, 0.8508], ["O", 0.3834, 0.5299, 0.6382], ["O", 0.9935, 0.9482, 0.9092], ["Hf", 0.6636, 0.6427, 0.919], ["O", 0.692, 0.7763, 0.8063], ["La", 0.8588, 0.3479, 0.8758], ["Hf", 0.0912, 0.2081, 0.8186], ["O", 0.7267, 0.7726, 0.5186], ["Hf", 0.4066, 0.8422, 0.9103], ["Hf", 0.9052, 0.7757, 0.618], ["O", 0.8582, 0.8884, 0.5732], ["Hf", 0.6038, 0.1863, 0.8238], ["Hf", 0.7103, 0.4444, 0.5348], ["O", 0.2113, 0.5188, 0.8524], ["O", 0.9085, 0.21, 0.8175], ["O", 0.6306, 0.1247, 0.9758], ["O", 0.3032, 0.565, 0.7162], ["O", 0.6789, 0.3841, 0.7468], ["O", 0.0954, 0.4988, 0.5415], ["O", 0.544, 0.7546, 0.9369], ["O", 0.5878, 0.9727, 0.6737], ["Hf", 0.3389, 0.6198, 0.8311], ["O", 0.1986, 0.6376, 0.789], ["O", 0.3016, 0.861, 0.6063], ["O", 0.8727, 0.0787, 0.5364], ["O", 0.8102, 0.5417, 0.8958], ["Hf", 0.1683, 0.9077, 0.642], ["O", 0.0573, 0.4388, 0.9504], ["O", 0.8355, 0.9584, 0.8213], ["Hf", 0.9466, 0.5165, 0.6802], ["Hf", 0.1187, 0.6885, 0.5537], ["O", 0.609, 0.5187, 0.954], ["O", 0.0649, 0.8327, 0.5873], ["O", 0.2808, 0.4988, 0.9375], ["O", 0.4469, 0.7188, 0.5752], ["Hf", 0.1438, 0.9003, 0.8768], ["Hf", 0.5787, 0.4388, 0.7987], ["O", 0.0968, 0.6743, 0.491], ["O", 0.7264, 0.9393, 0.9192], ["O", 0.9204, 0.2107, 0.9389], ["Hf", 0.8661, 0.8377, 0.9312], ["O", 0.7917, 0.436, 0.6736], ["La", 0.9113, 0.7516, 0.7362], ["O", 0.8722, 0.4705, 0.5142], ["O", 0.0475, 0.0797, 0.7775], ["O", 0.7766, 0.4876, 0.588], ["Hf", 0.0696, 0.6152, 0.8313], ["O", 0.0182, 0.527, 0.8823], ["O", 0.8887, 0.9399, 0.7375], ["Hf", 0.0009, 0.9884, 0.5661], ["La", 0.4572, 0.4162, 0.911], ["O", 0.528, 0.213, 0.8911], ["O", 0.3833, 0.8601, 0.975], ["O", 0.1319, 0.8474, 0.7412], ["Hf", 0.6081, 0.7189, 0.5563], ["O", 0.2607, 0.2116, 0.8123], ["La", 0.5428, 0.1846, 0.5618], ["Hf", 0.1677, 0.4229, 0.901], ["Hf", 0.8139, 0.1805, 0.5822], ["O", 0.2076, 0.2271, 0.5244], ["O", 0.7078, 0.2464, 0.6268], ["O", 0.5655, 0.8818, 0.5467], ["O", 0.5991, 0.5444, 0.6657], ["O", 0.796, 0.8832, 0.659], ["O", 0.3917, 0.8821, 0.4861], ["O", 0.6041, 0.5703, 0.5172], ["O", 0.1643, 0.1044, 0.9532], ["O", 0.3258, 0.9964, 0.7615], ["O", 0.9288, 0.6779, 0.8064], ["Hf", 0.1661, 0.0201, 0.7352], ["O", 0.8534, 0.4356, 0.9694], ["Hf", 0.8665, 0.0688, 0.7788], ["O", 0.2447, 0.7911, 0.5312], ["O", 0.467, 0.7895, 0.6693], ["O", 0.3857, 0.257, 0.5853], ["O", 0.707, 0.1417, 0.7773], ["O", 0.7939, 0.6863, 0.9558], ["O", 0.381, 0.0455, 0.5572], ["Hf", 0.1977, 0.6955, 0.7261], ["O", 0.4217, 0.7377, 0.7962], ["O", 0.5432, 0.3407, 0.6713], ["O", 0.1032, 0.7517, 0.8587], ["Hf", 0.386, 0.8774, 0.55], ["O", 0.0687, 0.2719, 0.8797], ["O", 0.6819, 0.5786, 0.7845], ["O", 0.2344, 0.6246, 0.5901], ["O", 0.9985, 0.7214, 0.948], ["O", 0.5326, 0.8832, 0.8564], ["O", 0.0704, 0.3586, 0.7934], ["O", 0.6258, 0.59, 0.8623], ["O", 0.0721, 0.0469, 0.6837], ["O", 0.8822, 0.6663, 0.6654], ["O", 0.3714, 0.4057, 0.5046], ["Hf", 0.7824, 0.6174, 0.8341], ["O", 0.4723, 0.117, 0.7194], ["O", 0.6663, 0.3408, 0.8389], ["La", 0.1884, 0.4099, 0.7407], ["Hf", 0.9055, 0.0037, 0.679], ["Hf", 0.7379, 0.9517, 0.5333], ["Hf", 0.6983, 0.5337, 0.7172], ["Hf", 0.9532, 0.4706, 0.5739], ["O", 0.1396, 0.044, 0.6005], ["O", 0.462, 0.0873, 0.8157], ["Hf", 0.7077, 0.897, 0.8524], ["O", 0.9604, 0.6466, 0.5808], ["O", 0.5845, 0.3932, 0.5747], ["O", 0.364, 0.6982, 0.8827], ["O", 0.2182, 0.1854, 0.7323], ["O", 0.188, 0.2813, 0.6111], ["La", 0.8791, 0.3544, 0.7629], ["O", 0.1284, 0.0688, 0.8624], ["Hf", 0.9366, 0.5646, 0.937], ["O", 0.916, 0.0896, 0.6207], ["O", 0.2806, 0.9734, 0.6826], ["O", 0.4492, 0.0119, 0.9181], ["O", 0.8502, 0.1424, 0.7117], ["Hf", 0.4413, 0.9556, 0.7039], ["O", 0.8352, 0.9231, 0.4794], ["O", 0.2218, 0.7501, 0.6669], ["O", 0.5005, 0.2883, 0.7887], ["O", 0.8591, 0.5479, 0.7364], ["O", 0.4214, 0.3496, 0.9767], ["Hf", 0.3511, 0.699, 0.6289], ["O", 0.065, 0.6073, 0.7166], ["O", 0.0041, 0.8604, 0.6598], ["Hf", 0.576, 0.7193, 0.7682], ["O", 0.3678, 0.3488, 0.7279], ["Hf", 0.6409, 0.8137, 0.6638], ["O", 0.6864, 0.0638, 0.5777], ["Hf", 0.0408, 0.1175, 0.9158], ["Hf", 0.425, 0.9201, 0.8076], ["La", 0.6456, 0.191, 0.7005], ["O", 0.2977, 0.3157, 0.8941], ["Hf", 0.5981, 0.0742, 0.9174], ["O", 0.8709, 0.8968, 0.9886], ["Hf", 0.2566, 0.1554, 0.5739], ["O", 0.6851, 0.7387, 0.6099], ["La", 0.2882, 0.4311, 0.5778], ["O", 0.5212, 0.882, 0.7534], ["O", 0.6294, 0.0733, 0.4948], ["Hf", 0.369, 0.194, 0.761], ["O", 0.7261, 0.2731, 0.5298], ["O", 0.6746, 0.0704, 0.8609], ["O", 0.2352, 0.8893, 0.9255], ["O", 0.7866, 0.7599, 0.8791]]}, "structure_after_r2scan": {"lattice_angstrom": [[12.012, 0.0, 0.0], [0.0, 12.012, 0.0], [0.0, 0.0, 32.203]], "sites_fractional": [["In", 0.9841, 0.9899, 0.4612], ["In", 0.2689, 0.2879, 0.4698], ["In", 0.0158, 0.5153, 0.4767], ["In", 0.2352, 0.7769, 0.4665], ["In", 0.5013, 0.9827, 0.4595], ["In", 0.7242, 0.2014, 0.4682], ["In", 0.4833, 0.4955, 0.4708], ["In", 0.7706, 0.7677, 0.4556], ["P", 0.1248, 0.3861, 0.4243], ["As", 0.3738, 0.1338, 0.4236], ["P", 0.1185, 0.8811, 0.4146], ["As", 0.3688, 0.6334, 0.4243], ["P", 0.6214, 0.3686, 0.4274], ["As", 0.8771, 0.1359, 0.4178], ["P", 0.6247, 0.8695, 0.4124], ["As", 0.8823, 0.6143, 0.42], ["In", 0.0122, 0.2606, 0.3737], ["In", 0.249, 0.0065, 0.3737], ["In", 0.0022, 0.7457, 0.3722], ["In", 0.2478, 0.5044, 0.3751], ["In", 0.5038, 0.2505, 0.3745], ["In", 0.7489, 0.0033, 0.372], ["In", 0.4979, 0.7428, 0.3721], ["In", 0.7416, 0.4953, 0.3758], ["P", 0.125, 0.125, 0.3264], ["As", 0.375, 0.375, 0.3264], ["P", 0.125, 0.625, 0.3264], ["As", 0.375, 0.875, 0.3264], ["P", 0.625, 0.125, 0.3264], ["As", 0.875, 0.375, 0.3264], ["P", 0.625, 0.625, 0.3264], ["As", 0.875, 0.875, 0.3264], ["In", 0.004, 0.0, 0.2797], ["In", 0.246, 0.25, 0.2797], ["In", 0.004, 0.5, 0.2797], ["In", 0.246, 0.75, 0.2797], ["In", 0.504, 0.0, 0.2797], ["In", 0.746, 0.25, 0.2797], ["In", 0.504, 0.5, 0.2797], ["In", 0.746, 0.75, 0.2797], ["P", 0.125, 0.375, 0.2331], ["As", 0.375, 0.125, 0.2331], ["P", 0.125, 0.875, 0.2331], ["As", 0.375, 0.625, 0.2331], ["P", 0.625, 0.375, 0.2331], ["As", 0.875, 0.125, 0.2331], ["P", 0.625, 0.875, 0.2331], ["As", 0.875, 0.625, 0.2331], ["In", 0.004, 0.25, 0.1865], ["In", 0.246, 0.0, 0.1865], ["In", 0.004, 0.75, 0.1865], ["In", 0.246, 0.5, 0.1865], ["In", 0.504, 0.25, 0.1865], ["In", 0.746, 0.0, 0.1865], ["In", 0.504, 0.75, 0.1865], ["In", 0.746, 0.5, 0.1865], ["P", 0.125, 0.125, 0.1399], ["As", 0.375, 0.375, 0.1399], ["P", 0.125, 0.625, 0.1399], ["As", 0.375, 0.875, 0.1399], ["P", 0.625, 0.125, 0.1399], ["As", 0.875, 0.375, 0.1399], ["P", 0.625, 0.625, 0.1399], ["As", 0.875, 0.875, 0.1399], ["In", 0.0052, 0.0049, 0.0912], ["In", 0.2474, 0.242, 0.0908], ["In", 0.0104, 0.4954, 0.0924], ["In", 0.251, 0.7445, 0.0911], ["In", 0.5002, 0.0003, 0.0929], ["In", 0.7554, 0.2423, 0.0951], ["In", 0.5033, 0.5006, 0.0942], ["In", 0.7471, 0.7482, 0.0943], ["P", 0.1293, 0.3691, 0.0426], ["As", 0.3605, 0.1006, 0.0421], ["P", 0.1308, 0.8766, 0.0446], ["As", 0.3822, 0.6165, 0.0419], ["P", 0.6231, 0.362, 0.0528], ["As", 0.8908, 0.1466, 0.0427], ["P", 0.6287, 0.8771, 0.048], ["As", 0.8635, 0.6113, 0.048], ["In", 0.9718, 0.3103, 0.9879], ["In", 0.2478, 0.9652, 0.9841], ["In", 0.9789, 0.7659, 0.0113], ["In", 0.29, 0.4507, 0.9982], ["In", 0.5104, 0.2272, 0.0091], ["In", 0.7498, 0.014, 0.0075], ["In", 0.5032, 0.7635, 0.0008], ["In", 0.7177, 0.4884, 0.0021], ["La", 0.3295, 0.1316, 0.8746], ["O", 0.5222, 0.5454, 0.7411], ["O", 0.076, 0.98, 0.5135], ["Hf", 0.6555, 0.4026, 0.6295], ["O", 0.9288, 0.2944, 0.5837], ["O", 0.4389, 0.4845, 0.8279], ["O", 0.0147, 0.3666, 0.7063], ["Hf", 0.4415, 0.4681, 0.6914], ["O", 0.6756, 0.7143, 0.7148], ["O", 0.8556, 0.4598, 0.8199], ["O", 0.0236, 0.4529, 0.6287], ["La", 0.0389, 0.2407, 0.6464], ["O", 0.3011, 0.9108, 0.85], ["O", 0.3815, 0.5225, 0.6358], ["O", 0.9914, 0.9417, 0.908], ["Hf", 0.6613, 0.6371, 0.9172], ["O", 0.6891, 0.7682, 0.805], ["La", 0.8589, 0.3419, 0.8736], ["Hf", 0.0886, 0.2012, 0.817], ["O", 0.7258, 0.7662, 0.5173], ["Hf", 0.4036, 0.8353, 0.9085], ["Hf", 0.9016, 0.7684, 0.6165], ["O", 0.8558, 0.881, 0.5716], ["Hf", 0.6006, 0.1788, 0.8221], ["Hf", 0.7077, 0.4379, 0.5335], ["O", 0.2101, 0.5124, 0.8519], ["O", 0.9063, 0.2038, 0.8157], ["O", 0.6291, 0.1205, 0.9745], ["O", 0.3025, 0.5611, 0.713], ["O", 0.6784, 0.3774, 0.7451], ["O", 0.0925, 0.4919, 0.5398], ["O", 0.5428, 0.7499, 0.9356], ["O", 0.5844, 0.9649, 0.6726], ["Hf", 0.3361, 0.6115, 0.8296], ["O", 0.1948, 0.6198, 0.7858], ["O", 0.2997, 0.8553, 0.6051], ["O", 0.8711, 0.0719, 0.5351], ["O", 0.8092, 0.5373, 0.8942], ["Hf", 0.1654, 0.9002, 0.6408], ["O", 0.056, 0.4338, 0.9499], ["O", 0.8309, 0.9531, 0.8198], ["Hf", 0.9451, 0.5099, 0.6784], ["Hf", 0.1148, 0.6813, 0.5525], ["O", 0.6073, 0.5127, 0.9522], ["O", 0.0619, 0.8249, 0.5864], ["O", 0.2803, 0.4924, 0.9364], ["O", 0.4442, 0.7133, 0.5738], ["Hf", 0.1405, 0.8927, 0.8754], ["Hf", 0.5771, 0.4319, 0.7974], ["O", 0.0928, 0.6692, 0.4895], ["O", 0.7232, 0.9345, 0.9184], ["O", 0.9196, 0.205, 0.9383], ["Hf", 0.8623, 0.8329, 0.93], ["O", 0.7901, 0.4294, 0.6718], ["La", 0.9098, 0.745, 0.734], ["O", 0.8695, 0.4617, 0.5125], ["O", 0.0451, 0.0735, 0.776], ["O", 0.7747, 0.4801, 0.5865], ["Hf", 0.0674, 0.6061, 0.8294], ["O", 0.0176, 0.5225, 0.8816], ["O", 0.8852, 0.9334, 0.736], ["Hf", 0.9988, 0.9809, 0.5653], ["La", 0.456, 0.4075, 0.9094], ["O", 0.5252, 0.2073, 0.89], ["O", 0.3814, 0.8547, 0.9735], ["O", 0.1285, 0.8395, 0.7397], ["Hf", 0.6048, 0.713, 0.5543], ["O", 0.2577, 0.2056, 0.8103], ["La", 0.5403, 0.1764, 0.5604], ["Hf", 0.1659, 0.4172, 0.9003], ["Hf", 0.8118, 0.1737, 0.5812], ["O", 0.2038, 0.2199, 0.522], ["O", 0.7047, 0.2383, 0.6254], ["O", 0.5621, 0.8752, 0.543], ["O", 0.5962, 0.5361, 0.6641], ["O", 0.793, 0.8754, 0.6579], ["O", 0.3848, 0.8776, 0.4846], ["O", 0.6017, 0.5646, 0.5158], ["O", 0.1635, 0.0978, 0.9511], ["O", 0.322, 0.9865, 0.7602], ["O", 0.9268, 0.6711, 0.8052], ["Hf", 0.1639, 0.0136, 0.7336], ["O", 0.8518, 0.4313, 0.9683], ["Hf", 0.8637, 0.0622, 0.7769], ["O", 0.2409, 0.7846, 0.5304], ["O", 0.4636, 0.7812, 0.6686], ["O", 0.3822, 0.25, 0.5825], ["O", 0.7039, 0.134, 0.7759], ["O", 0.7914, 0.6805, 0.9546], ["O", 0.3784, 0.0389, 0.5554], ["Hf", 0.1957, 0.6894, 0.724], ["O", 0.4164, 0.7294, 0.7941], ["O", 0.5405, 0.3336, 0.6701], ["O", 0.1074, 0.7452, 0.8542], ["Hf", 0.3824, 0.8706, 0.5487], ["O", 0.0657, 0.2657, 0.8784], ["O", 0.6801, 0.5706, 0.7831], ["O", 0.2307, 0.6184, 0.5888], ["O", 0.9966, 0.7169, 0.9468], ["O", 0.5291, 0.8759, 0.8547], ["O", 0.0681, 0.3533, 0.7929], ["O", 0.6236, 0.5819, 0.861], ["O", 0.0693, 0.0386, 0.6821], ["O", 0.8775, 0.6582, 0.6635], ["O", 0.3675, 0.4024, 0.5033], ["Hf", 0.7809, 0.6115, 0.8324], ["O", 0.4676, 0.1098, 0.7177], ["O", 0.6648, 0.3328, 0.8372], ["La", 0.186, 0.4089, 0.7407], ["Hf", 0.9026, 0.9963, 0.6776], ["Hf", 0.736, 0.9452, 0.5317], ["Hf", 0.6969, 0.5273, 0.7155], ["Hf", 0.9503, 0.4628, 0.5726], ["O", 0.1376, 0.0372, 0.599], ["O", 0.4585, 0.0803, 0.8141], ["Hf", 0.7041, 0.8898, 0.8507], ["O", 0.9569, 0.6389, 0.5792], ["O", 0.5826, 0.3865, 0.5731], ["O", 0.3632, 0.6911, 0.8808], ["O", 0.2156, 0.1776, 0.7299], ["O", 0.1854, 0.2733, 0.6089], ["La", 0.8775, 0.3471, 0.7607], ["O", 0.1257, 0.0625, 0.8607], ["Hf", 0.9347, 0.5597, 0.9358], ["O", 0.9138, 0.0824, 0.6194], ["O", 0.2778, 0.9652, 0.6816], ["O", 0.4463, 0.005, 0.9168], ["O", 0.8488, 0.1366, 0.7103], ["Hf", 0.4388, 0.9474, 0.703], ["O", 0.8322, 0.9189, 0.4774], ["O", 0.2181, 0.7431, 0.6649], ["O", 0.4998, 0.2815, 0.786], ["O", 0.8578, 0.5405, 0.7347], ["O", 0.4208, 0.3443, 0.9764], ["Hf", 0.348, 0.6923, 0.6273], ["O", 0.0629, 0.6027, 0.7136], ["O", 0.9998, 0.8527, 0.6586], ["Hf", 0.5726, 0.7111, 0.7668], ["O", 0.3631, 0.3436, 0.7265], ["Hf", 0.6377, 0.8066, 0.6622], ["O", 0.6845, 0.0555, 0.5763], ["Hf", 0.0389, 0.1112, 0.9145], ["Hf", 0.4206, 0.9126, 0.8061], ["La", 0.6419, 0.1862, 0.7005], ["O", 0.2949, 0.3092, 0.893], ["Hf", 0.5946, 0.068, 0.9162], ["O", 0.8679, 0.892, 0.9875], ["Hf", 0.2532, 0.1484, 0.5716], ["O", 0.6808, 0.734, 0.6078], ["La", 0.285, 0.4244, 0.5769], ["O", 0.5186, 0.8743, 0.7526], ["O", 0.6277, 0.069, 0.4936], ["Hf", 0.3657, 0.189, 0.7589], ["O", 0.7246, 0.2663, 0.5288], ["O", 0.6695, 0.0624, 0.8595], ["O", 0.2314, 0.8802, 0.9241], ["O", 0.7834, 0.7549, 0.878]]}, "definitions": "The barrier for holes is the channel's valence edge less the insulator's, and that for electrons is the insulator's conduction edge less the channel's. By our own rule, the glass's valence edge passes over one filled level for every 20 anions, which in oxides usually puts it 0.2 to 0.7 eV under the highest, and with nitrogen can put it further. Its conduction edge passes over up to as many empty levels that are spread over fewer than ten atoms.", "run_times": ["r²SCAN and HSE06 on the channel's crystal in our DFT code (8 atoms): 118 s on 16 vCPUs (AMD EPYC).", "melt, quench and vibrations of the glass with PET-MAD, 6 runs (87 atoms): 775 to 842 s each on 4 vCPUs (Intel Xeon).", "r²SCAN relaxation of the glass in our DFT code, 6 runs (87 atoms): 113 to 552 s each on 16 vCPUs (AMD EPYC, Intel Xeon).", "levels of the glass in our DFT code, once with HSE06 and twice with dielectric-dependent PBE0, 6 runs (87 atoms): 281 to 565 s each on 16 vCPUs (AMD EPYC).", "melt and quench of the insulator on the channel with PET-MAD, 10 runs (245 atoms): 1,143 to 1,489 s each on 16 vCPUs (AMD EPYC).", "r²SCAN relaxation of the stack in our DFT code, 10 runs (245 atoms): 342 to 859 s each on 16 vCPUs (AMD EPYC, Intel Xeon)."]}